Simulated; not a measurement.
{"series": "Al in place of Co at the grain boundaries of CoSi (B20)", "what_changes": "the boundary", "about": "These values are gathered from the members' own records, and the series may have further members that aren't given here. A pair of members is compared in the methods that have both. The methods disagree on it if two put it in opposite orders, each by more than any stated margin, and it's otherwise too close to tell if one is within that margin. Signs are counted likewise. A percentage is null where the mean size is within the margin. Agreement between methods doesn't show that they're right.", "quantities": [{"quantity": "segregation energy, in eV: the guest's lowest form at the boundary less its lowest in the bulk, so negative where it's bound", "methods_and_checks": ["A guest is kept to its named sort of site, in the bulk too, though it may prefer another. In our tests on 6 cases in conducting compounds, twice the area moved the lowest segregation energy by 0.03 eV on average (3% of the mean size, and at most 0.05 eV), and the change in the work of separation by 0.02 eV on average (2% of the mean size, and at most 0.03 eV). Harder searches on other potentials found a form over 0.05 eV lower, in the bulk or at the boundary, in 1 of 20 random cases, and on the faces in 1 of 20. The wider cells were of NiAl, RuAl and TiN, the searches were in those, ZrN and TaN, and neither had a silicide or an antisite. The perfect crystal's energy, from which a segregation energy counts, is corrected to a cell of 432 sites, by r²SCAN's change there, in every method. Too few measurements could be compared to pass or fail our segregation energies in conducting compounds. Against the only one, a loosely measured free energy in NiAl, r²SCAN bound the guest too strongly, by 438% of the measured size."], "members": [{"member": "Σ5 (210) twin boundary"}, {"member": "Σ3 (112) twin boundary"}, {"member": "Σ3 (111) twin boundary"}]}, {"quantity": "change in the ideal work of separation, in eV for each guest, when the boundary is parted into two free faces, with the guest in its lowest form on or just under either face", "methods_and_checks": ["A guest is kept to its named sort of site, in the bulk too, though it may prefer another. In our tests on 6 cases in conducting compounds, twice the area moved the lowest segregation energy by 0.03 eV on average (3% of the mean size, and at most 0.05 eV), and the change in the work of separation by 0.02 eV on average (2% of the mean size, and at most 0.03 eV). Harder searches on other potentials found a form over 0.05 eV lower, in the bulk or at the boundary, in 1 of 20 random cases, and on the faces in 1 of 20. The wider cells were of NiAl, RuAl and TiN, the searches were in those, ZrN and TaN, and neither had a silicide or an antisite. Too few measurements could be compared to pass or fail our changes to cohesion in conducting compounds. r²SCAN had the right sign for 0 of 2 guests that mechanical tests find to strengthen NiAl's boundaries, or for 2 of 2 with the guest left where the cut finds it. No other compound was checked."], "members": [{"member": "Σ5 (210) twin boundary"}, {"member": "Σ3 (112) twin boundary"}, {"member": "Σ3 (111) twin boundary"}]}]}